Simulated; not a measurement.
{"fragment": "Mo(NH2)(HI)I", "formula": "MoH3NI2", "face": "β-Mo₂N(001)", "about": "Part of a network of reactions for the thermal atomic layer deposition of Mo2N on itself. The slab was cut from the crystal at rev-vdW-DF2's lattice (a = 4.244, c = 7.987 Å), and is 10.3 Å thick, with its lowest 67% of atoms held and Mo and N outermost. In rev-vdW-DF2 it had the lowest surface energy of 12 endings with the film's own formula, of 8 low-index faces that aren't polar, each in its smallest cell. In rev-vdW-DF2's tests of this slab with Cl, CO and an adatom, a finer k-mesh than the energies' moved an energy of adsorption by up to 0.03 eV (1.3%), a wider cell (where the site was the same) by 0.01 eV (0.4%), and more held layers by 0.01 eV (0.6%), where the percentages are of those energies' mean size. In rev-vdW-DF2 3.5% of the bulk crystal's phonon modes are imaginary, down to 125i cm⁻¹, so it may distort, though this slab didn't. By that functional's static energies this ending would take up more N wherever the film is stable, so a lone fragment here binds to a face that would probably be partly covered. Vibrations are taken on a rigid slab, so by the reduced mass the stretch of a bond to one of its N, other than H's, can be a quarter or more too low. The film is taken to be this form of the crystal, though it may grow in another, or be amorphous.", "method": "Plane-wave PAW DFT. rev-vdW-DF2 made the structures and vibrations, from starts that learned potentials proposed, and r²SCAN+rVV10, optB88-vdW and RPBE are single points on those structures. optB88-vdW is close kin to rev-vdW-DF2, so their agreement shows little, and RPBE has no dispersion, so it binds large fragments too weakly. A star marks what is adsorbed. Each fragment is alone in its cell on a clean face, where a film that grows is crowded and rough. Energies are electronic, with no zero-point energy unless they say so. The slab is Mo72N36, with its lowest 72 atoms held, in a cell of 1.08 nm² by 27.5 Å, with a dipole correction. Its k-mesh is 2×2 shifted for structures and 3×3 shifted for energies, which are extrapolated from a Gaussian smearing of 0.2 eV. Each energy had a search for lower electronic states. rev-vdW-DF2's also tested for a magnet, and the other methods have spin only where it found one. Free molecules and solids were relaxed in rev-vdW-DF2 too, in cells and meshes of their own, and each method has one cutoff for them and the slab. Atoms count as bonded within 1.22 times the sum of their covalent radii plus 0.1 Å, and hollows of different stacking aren't told apart. Wavenumbers are with the slab held still, so by the reduced mass the stretch of a bond to one of its atoms is too low, by up to about half where that atom is much the lighter.", "search": "The learned potential PET-MAD relaxed 112 starts, which were made by docking it at random sites. It then tried 64 changes to the lowest. Another learned potential relaxed 144 more starts. DFT relaxed 5 of the proposed structures.", "known_errors": ["Against 9 binding energies of H, O and small molecules on Ru, Rh and Ir, derived from measurements, the mean absolute error was 0.33 eV (29% of the mean size) in rev-vdW-DF2, 0.49 (43%) in r²SCAN+rVV10, 0.33 (29%) in optB88-vdW and 0.29 (25%) in RPBE. In rev-vdW-DF2, all of them were too strong. RPBE's error is mostly that of NH₃ and two alkanes, which it binds too weakly or not at all. In rev-vdW-DF2, 7 differences between them of over 0.2 eV (0.61 on average) were 25% off, and 100% had the right sign. So rev-vdW-DF2 missed our pass mark (0.2 eV and 25%, with differences under 50% off and 85% right in sign). Trends between faces are barely tested. No measured case had a halogen, a precursor or a large ligand, or was on Mo or a compound.", "In all 26 whole reactions that were checked against tabulated enthalpies (of metal halides, carbonyls and RuO₄), all four methods put the way from the gaseous precursor to the film too far uphill, by a mean 1.6 to 1.9 eV a molecule (47% to 57% of the mean size). Their spread doesn't show this error, and how it's shared among the steps is unknown.", "A random 75 early fragments were searched again, about three times as hard and from another seed. In rev-vdW-DF2 that found a state over 0.1 eV lower (3% of a mean formation energy) in 6 of them, by at most 0.8 eV. The larger ones among them had had about 50 to 65 starts on PET-MAD, where later ones have 112."], "first_starts_that_became_something_else_on_PET-MAD": {"Mo(NH2)I* + H* + I*": 43, "Mo(NH2)I2* + H*": 37, "Mo(NH2)(HI)* + I*": 14, "Mo(NH2)I* + HI*": 4, "others": 10}, "formation_energy_eV": {"reaction": "Mo(solid) + 2 HI(g) + NH3(g) → Mo(NH2)(HI)I* + H2(g)", "rev-vdW-DF2": -3.02, "r²SCAN+rVV10": -3.32, "optB88-vdW": -3.24, "RPBE": -1.47, "range": "1.85 eV, 67% of their mean size (0.30 eV without RPBE)", "signs": "agree"}, "in_rev-vdW-DF2": {"bonded": "Mo to 4 Mo; I to 1 Mo; N to 1 Mo", "bonds_to_the_slab_Å": {"Mo1–Mo(s)": [2.27, 2.83, 2.88, 3.22], "I4–Mo(s)": [2.81], "N5–Mo(s)": [2.14]}, "own_bonds_Å": {"Mo1–I2": 2.87, "I2–H3": 1.7, "Mo1–I4": 2.83, "Mo1–N5": 2.11, "N5–H6": 1.03, "N5–H7": 1.03}, "bader_charge_e": -0.45, "bader_charges_e": {"Mo1": 0.57, "I2": 0.02, "H3": -0.11, "I4": -0.45, "N5": -1.18, "H6": 0.36, "H7": 0.35}, "work_function_eV": {"clean": 4.15, "with_it": 3.76}, "d_band_centre_of_the_bonded_atoms_when_clean_eV": -0.3, "largest_move_of_a_slab_atom_Å": 0.27, "wavenumbers_cm-1": "29 31 38 61 73 110 143 165 203 224 250 386 418 503 620 696 760 1485 1761 3315 3401", "poses_and_their_eV_above_it_on_the_structures_mesh": [["Mo to 4 Mo; I to 1 Mo; N to 1 Mo", 0.0], ["Mo to 3 Mo and 1 N; I to 2 Mo; N to 1 Mo", 0.14], ["Mo to 4 Mo; I to 1 Mo; N to 1 Mo", 0.2]], "structure_Å": "Mo1 0.00 0.00 1.65; I2 1.41 1.92 3.26; H3 1.18 1.68 4.92; I4 1.77 -2.05 2.45; N5 -1.74 1.16 1.94; H6 -2.50 0.70 2.45; H7 -1.62 2.10 2.33; Mo(s) 0.98 1.07 -0.10; Mo(s) -1.88 -1.77 -0.27; Mo(s) 0.97 -1.89 -0.23; Mo(s) -1.93 1.08 -0.19"}, "doubts": ["Some of these results are doubtful; see the notes after them."], "notes_on_the_results": {"doubts": ["In DFT 1 of its 5 starts didn't stay whole, and the lowest of those became Mo(NH2)(HI)* + I*, so this minimum may be a high and short-lived one, whose energy is no guide to how strongly the face binds it."]}, "run_times": ["a search for a fragment's poses with the learned potential PET-MAD (115 atoms): 983 s on 16 vCPUs (AMD EPYC).", "relaxations with a learned potential, and not DFT (115 atoms): 37 s on one shared H100.", "rev-vdW-DF2 relaxation of a slab, 6 runs (108 to 115 atoms): 56 to 873 s each on 16 vCPUs (AMD EPYC, Intel Xeon).", "rev-vdW-DF2 single point on a slab, with a search for lower electronic states, 3 runs (108 to 115 atoms): 31 to 1,487 s each on 16 vCPUs (AMD EPYC, Intel Xeon).", "r²SCAN+rVV10 single point on a slab, with a search for lower electronic states, 2 runs (108 to 115 atoms): 227 to 267 s each on 16 vCPUs (AMD EPYC).", "optB88-vdW single point on a slab, with a search for lower electronic states, 2 runs (108 to 115 atoms): 95 to 184 s each on 16 vCPUs (Intel Xeon).", "RPBE single point on a slab, with a search for lower electronic states, 2 runs (108 to 115 atoms): 73 to 122 s each on 16 vCPUs (AMD EPYC, Intel Xeon).", "rev-vdW-DF2 force constants of an adsorbate by finite differences in the DFT code, 2 runs (115 atoms): 513 to 1,864 s each on 16 vCPUs (AMD EPYC, Intel Xeon)."]}